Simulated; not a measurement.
{"formula": "TmCuSi", "space_group": "P6_3/mmc", "property": "surface energy and work function", "of": {"face": "(0 0 0 1)", "termination": "half a plane of Tm, with CuSi at 1.85 Å beneath it as cut"}, "method": {"name": "r²SCAN on a slab", "program": "our DFT code", "known_error": "In our r²SCAN tests, work functions were 0.2 eV too low on average and up to 0.7 (37 faces of 16 crystals), and five elements' mean surface energies within 21% of measurement; compounds' are untested."}, "notes": ["The surface stress is rough: in our test on one face of a metal, it went from 0.8 to 1.9 N/m with the mesh and the thickness.", "The cut leaves half of one plane on each side, and a face that ends in a whole plane can have very different values.", "The cut breaks 20.9 Tm–Cu (2.99 Å), 20.9 Tm–Si (2.99 Å) and 7.0 Tm–Tm (3.70 Å) bonds per nm², for the two new faces together.", "The slab is bare and stoichiometric. A learned potential (PET-OMat) chose its cut and starting positions, from which r²SCAN relaxed it, with its middle held. A reconstruction may have been missed, and no other thickness was tried.", "The remaining notes are on the crystal's structure and ground state.", "Tm is calculated as trivalent, with its 4f electrons held in the core, so their moment and levels are left out. Its PAW file is pslibrary's, regenerated with an added f projector that was set by agreement with VASP."], "values": {"surface_energy_J_per_m2": 1.77, "work_function_eV": 2.17, "tensile_surface_stress_averaged_over_directions_N_per_m": -0.1, "outer_atoms_move_out_from_slab_middle_A": {"Tm": -0.33}}, "structure": {"cell": {"a": 4.075, "c": 7.395}, "sites": [["Tm", "2a", 0, 0, 0], ["Cu", "2c", "1/3", "2/3", 0.25], ["Si", "2d", "1/3", "2/3", 0.75]], "relaxed_in": "r²SCAN", "starting_structure": "a measured one from the Crystallography Open Database", "slab": {"atoms": 24, "thickness_A": 14.8, "surface_cell": {"a": 4.08, "b": 7.06, "gamma": 90.0}}}, "ground_state": {"method": "r²SCAN", "program": "our DFT code", "energy_above_hull_meV_per_atom": 0, "magnetic_order_without_4f_moments": "none"}, "notes_on_the_results": {"notes": ["Another cut of this face gives 1.91 J/m², as the mean of its two sides."]}, "run_times": {"this_property": ["The learned potential PET-OMat, first guess at the structure, which DFT may not use (6 atoms): 7 s on 4 vCPUs (Intel Xeon).", "The learned potential PET-OMat, screening and relaxations of candidate slabs, 3 runs (at most 112 atoms): from 34 s (1 face) to 8.9 min (13 faces) on 16 vCPUs (AMD EPYC), summing to 11 min.", "Our DFT code, r²SCAN relaxation in a fixed cell, 5 runs (cell with vacuum): from 16 s (12 atoms, 81 k-points, 6 steps) to 75 s (48 atoms, 25 k-points, 7 steps) on 16 vCPUs (AMD EPYC), summing to 3.8 min.", "Our DFT code, r²SCAN single point, 6 runs: from 18 s (12 atoms, 931 k-points) to 78 s (30 atoms, 84 k-points, cell with vacuum) on 16 vCPUs (AMD EPYC), summing to 4.5 min.", "Our DFT code, r²SCAN single point, 4 runs: from 13 s (6 atoms, 1,764 k-points) to 90 s (6 atoms, 2,184 k-points) on 4 vCPUs (AMD EPYC), summing to 3.6 min.", "Together these used 5.3 vCPU-hours.", "These runs were for 5 cuts of its faces together."]}}